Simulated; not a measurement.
{"step": "AlI3* → AlI2* + I*", "face": "Ni₂Al₃(10-11)", "about": "Part of a network of reactions for the thermal atomic layer deposition of Ni2Al3 on itself. The slab was cut from the crystal at rev-vdW-DF2's lattice (a = 4.023, c = 4.895 Å), and is 8.5 Å thick, with its lowest 56% of atoms held and Al outermost. In rev-vdW-DF2 it had the lowest surface energy of 27 endings of 9 low-index faces that aren't polar, each in its smallest cell, at chemical potentials midway between those of the film's equilibria with its two neighbouring solids. In rev-vdW-DF2's tests of this slab with Cl, CO and an adatom, a finer k-mesh than the energies' moved an energy of adsorption by up to 0.01 eV (0.9%), a wider cell (where the site was the same) by 0.01 eV (0.9%), and more held layers by 0.04 eV (2.9%), where the percentages are of those energies' mean size.", "method": "Plane-wave PAW DFT in our DFT code. rev-vdW-DF2 made the structures and vibrations, from starts that learned potentials proposed, and r²SCAN+rVV10, optB88-vdW and RPBE are single points on those structures. optB88-vdW is close kin to rev-vdW-DF2, so their agreement shows little, and RPBE has no dispersion, so it binds large fragments too weakly. A star marks what is adsorbed. Each fragment is alone in its cell on a clean face, where a film that grows is crowded and rough. Energies are electronic, with no zero-point energy unless they say so. The slab is Al60Ni30, with its lowest 50 atoms held, in a cell of 1.21 nm² by 25 Å, with a dipole correction. Its k-mesh is 2×2 shifted for structures and 3×3 for energies, which are extrapolated from a Gaussian smearing of 0.2 eV. Each energy had a search for lower electronic states. rev-vdW-DF2's also tested for a magnet, and the other methods have spin only where it found one. Wavenumbers are with the slab held still, so by the reduced mass the stretch of a bond to one of its atoms is too low, by up to about half where that atom is much the lighter. Reactants and products are each at their lowest found, and apart, from runs that aren't among those timed here. For a metal complex that any cycle doses, a whole silane, H2, O2, O3 and N2O, that is only among the forms in which it lands from the gas. Free molecules and solids were relaxed in rev-vdW-DF2 too, in cells and meshes of their own, and each method has one cutoff for them and the slab. Atoms count as bonded within 1.22 times the sum of their covalent radii plus 0.1 Å, and hollows of different stacking aren't told apart.", "search": "The learned potential PET-MAD began 18 scans and 40 guesses with the bonds half made, and refined the lowest, which it also tried at 24 other places. Another learned potential climbed from 32 copies of the lowest tops. DFT tried 3 of the lowest paths, and a lower one may exist. Moves between sites and conformers are taken to be faster than the step. One calculator jumped between all these structures, which is the likely cause of any warning on its trajectory's energy.", "known_errors": ["Against 15 barriers of small molecules on Ru, Rh, Ir and NiAl, derived from measurements (three are those of functionals that match molecular beams, one of them RPBE), the mean absolute error was 0.41 eV (46% of the mean size) in rev-vdW-DF2, 0.50 (55%) in r²SCAN+rVV10, 0.35 (39%) in optB88-vdW and 0.16 (18%) in RPBE. On average rev-vdW-DF2 put the 7 from the gas 0.56 eV (77%) too low, the 5 splittings on the surface 0.29 eV (31%) too low and the 3 recombinations 0.28 eV (22%) too high. In rev-vdW-DF2, 29 differences between them of over 0.2 eV (0.87 on average) were 58% off, and 86% had the right sign. So rev-vdW-DF2 missed our pass mark (0.2 eV and 25%, with differences under 50% off and 85% right in sign). RPBE met it. Trends between faces are barely tested. No measured case had a halogen, a precursor or a large ligand, or was on Mo or a silicide.", "In all 26 whole reactions that were checked against tabulated enthalpies (of metal halides, carbonyls and RuO₄), all four methods put the way from the gaseous precursor to the film too far uphill, by a mean 1.6 to 1.9 eV a molecule (47% to 57% of the mean size). Their spread doesn't show this error, and how it's shared among the steps is unknown.", "A random 162 steps were searched again on PET-MAD alone, about three times as hard and from another seed. In rev-vdW-DF2 its top was over 0.1 eV lower (about 14% of a typical barrier) in 24, and that much higher in 11. Only 10 of the lower ones were converged saddles that lead to the products, and those were at most 0.5 eV lower.", "As a test of the program alone, VASP made r²SCAN+rVV10 single points on the same structures for 1099 steps of smaller fragments without spin. Its barriers differed from our DFT code's by a mean 0.004 eV (0.6% of their mean size), and by at most 0.03."], "outcome": "The top is a saddle that was converged on DFT's forces, with a negative curvature along its mode. DFT relaxations from its two sides gave the structures before and after it. Those could stop at 0.05 eV/Å, so either may be a shelf and no true minimum.", "top_above_the_reactants_eV": {"rev-vdW-DF2": 0.25, "r²SCAN+rVV10": 0.33, "optB88-vdW": 0.26, "RPBE": 0.26, "range": "0.08 eV, 29% of their mean size (0.08 eV without RPBE)"}, "top_above_the_free_molecule_eV": {"rev-vdW-DF2": -2.67, "r²SCAN+rVV10": -2.69, "optB88-vdW": -2.76, "RPBE": -1.71, "range": "1.05 eV, 43% of their mean size (0.09 eV without RPBE)", "signs": "agree"}, "reaction_energy_eV": {"rev-vdW-DF2": -0.09, "r²SCAN+rVV10": -0.03, "optB88-vdW": -0.08, "RPBE": -0.24, "range": "0.21 eV, 191% of their mean size (0.06 eV without RPBE)", "signs": "too near zero to tell"}, "rates": {"about": "By transition-state theory, at kT/h over the highest in free energy of the top and the two sides, with no tunnelling, diffusion or count of equivalent paths. Where two fragments meet, a constant is per site, and is to be multiplied by both coverages. The adsorbate's atoms vibrate harmonically on a rigid slab, with imaginary modes and those under 50 cm⁻¹ raised to that, which understates the entropy of what is loosely bound.", "°C": [200, 300, 400], "forward": {"rev-vdW-DF2_zero_point_change_to_the_top_eV": -0.01, "rev-vdW-DF2_prefactor_over_the_top_at_300_°C_per_s": "5.7e+12", "log10_rate_constant_per_s": {"rev-vdW-DF2": [10.2, 10.7, 11.0], "r²SCAN+rVV10": [9.4, 10.0, 10.4], "optB88-vdW": [10.1, 10.6, 10.9], "RPBE": [10.1, 10.6, 10.9], "range": [0.8, 0.7, 0.6], "range_without_RPBE": [0.8, 0.7, 0.6]}}, "backward": {"rev-vdW-DF2_zero_point_change_to_the_top_eV": -0.01, "rev-vdW-DF2_prefactor_over_the_top_at_300_°C_per_s": "3.1e+12", "log10_rate_constant_per_s": {"rev-vdW-DF2": [8.9, 9.6, 10.0], "r²SCAN+rVV10": [8.8, 9.4, 9.9], "optB88-vdW": [8.9, 9.6, 10.0], "RPBE": [7.3, 8.2, 8.9], "range": [1.6, 1.4, 1.1], "range_without_RPBE": [0.1, 0.2, 0.1]}}, "from_the_gas": {"about": "Of an ideal gas that is trapped at every collision, and then either leaves or takes this step, on 15 sites a nm².", "collisions_per_site_and_s_at_10_Pa": [4000.0, 3600.0, 3400.0], "log10_chance_per_collision": {"rev-vdW-DF2": [0.0, 0.0, 0.0], "r²SCAN+rVV10": [0.0, 0.0, 0.0], "optB88-vdW": [0.0, 0.0, 0.0], "RPBE": [0.0, 0.0, 0.0], "range": [0.0, 0.0, 0.0], "range_without_RPBE": [0.0, 0.0, 0.0]}}}, "in_rev-vdW-DF2": {"apart": {"AlI3*": "Al to 1 Al; I to 1 Al (×2)", "AlI2*": "Al to 2 Al; I to 1 Al", "I*": "I to 2 Al"}, "along_the_path": {"before": {"eV_against_the_top_on_the_structures_mesh": -0.23, "parting_Al1–I3_Å": 2.74, "bonded": "Al to 1 Al; I to 1 Al (×2)"}, "top": {"eV_against_the_top_on_the_structures_mesh": 0.0, "parting_Al1–I3_Å": 3.53, "bonded": "Al to 2 Al; I to 1 Al (×2)"}, "after": {"eV_against_the_top_on_the_structures_mesh": -0.17, "parting_Al1–I3_Å": 4.44, "bonded": "Al to 2 Al; I to 2 Al; I to 1 Al"}}, "at_the_top": {"bonds_to_the_slab_Å": {"Al1–Al(s)": [2.5, 2.99], "I3–Al(s)": [2.67], "I4–Al(s)": [2.81]}, "own_bonds_Å": {"Al1–I2": 2.52, "Al1–I4": 2.74}, "bader_charge_e": -1.39, "bader_charges_e": {"Al1": 0.74, "I2": -0.7, "I3": -0.69, "I4": -0.73}, "work_function_eV": {"clean": 3.87, "with_it": 4.63}, "largest_move_of_a_slab_atom_Å": 0.32, "wavenumbers_cm-1": "85i 17 18 20 34 38 50 78 94 112 225 387", "structure_Å": "Al1 0.00 0.00 2.34; I2 1.07 1.24 4.26; I3 1.52 -3.17 2.73; I4 -2.47 -1.04 2.89; Al(s) -0.51 1.89 0.09; Al(s) 0.33 -0.69 -0.03; Al(s) 0.88 -3.62 0.18; Al(s) -2.57 -1.60 0.14"}}, "doubts": ["Some of these results are doubtful; see the notes after them."], "notes_on_the_results": {"doubts": ["On PET-MAD the molecule broke as it landed in 29 of 112 tries, so it probably also has a faster way to split than this one."]}, "run_times": ["a search for a fragment's poses with the learned potential PET-MAD (94 atoms): 853 s on 16 vCPUs (AMD EPYC).", "a search for a step's saddles with the learned potential PET-MAD (94 atoms): 730 s on 16 vCPUs (AMD EPYC).", "rev-vdW-DF2 search for a saddle and its ends in our DFT code, with the learned potential PET-MAD choosing the steps, 2 runs (94 atoms): 788 to 901 s each on 16 vCPUs (AMD EPYC, Intel Xeon).", "rev-vdW-DF2 relaxation of a slab in our DFT code (90 atoms): 31 s on 16 vCPUs (AMD EPYC).", "rev-vdW-DF2 single point on a slab in our DFT code, with a search for lower electronic states, 3 runs (90 to 94 atoms): 43 to 650 s each on 16 vCPUs (AMD EPYC, Intel Xeon).", "r²SCAN+rVV10 single point on a slab in our DFT code, with a search for lower electronic states, 2 runs (90 to 94 atoms): 135 to 254 s each on 16 vCPUs (AMD EPYC).", "optB88-vdW single point on a slab in our DFT code, with a search for lower electronic states, 2 runs (90 to 94 atoms): 32 to 45 s each on 16 vCPUs (AMD EPYC).", "RPBE single point on a slab in our DFT code, with a search for lower electronic states, 2 runs (90 to 94 atoms): 42 to 134 s each on 16 vCPUs (AMD EPYC, Intel Xeon).", "searches for saddles and their ends with a learned potential, and not DFT (94 atoms): 7 s on one shared H100.", "rev-vdW-DF2 force constants of an adsorbate by finite differences in our DFT code (94 atoms): 601 s on 16 vCPUs (Intel Xeon)."]}